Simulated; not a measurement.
{"material": "amorphous SiO₂/largely crystalline HfO₂ with an oxide layer of 75% Lu and 25% Pm", "family": "dipole layers between amorphous silica and largely crystalline hafnia", "design": {"dopant": "Pm", "codopant": "Lu", "share": 75}, "added_cations_1e14_per_cm2": {"Lu": 5.44, "Pm": 1.81}, "method": "Learned potentials made this structure. NEP89 quenched the two films, and PET-MAD relaxed them, and then, with every mass set to 25 u, melted the middle of the stack at 5000 K, held it at 3200 K for 4.5 ps, cooled it to 1400 K in 9 ps and then to 100 K, and relaxed it. r²SCAN in our DFT code at 500 eV (PAW, Γ point, dipole correction) then relaxed it for up to 12 steps, towards 0.12 eV/Å. Atoms tagged 0 stayed where the potentials put them, and those tagged 2 moved as one body. The undoped stacks' and crystalline oxides' values were calculated beforehand in our DFT code, with the same PAW files. A threshold shift is the vacuum step of a blank, which is the same stack with a layer of HfO₂, less this stack's. The learned potential is poor for open 4f shells, so it melted La in place of Pm, and only the DFT relaxation tells the two apart. There Pm is trivalent, with its 4f electrons held in the core, so their levels are left out of the gap.", "check_against_measurements": "This method missed its check: for six elements, differences between mean shifts were 0.32 V off, where 0.25 was allowed and predicting no change gives 0.44. That supports a large change's direction, and not its size. The other quantities are unchecked. No measured shift was compared for Lu. No measured shift was compared for Pm.", "limits": "There is no silicon channel, gate metal or fixed charge, and the layer was put at the interface by hand. The potentials have no explicit long-range electrostatics. PET-MAD's energies favour large dipoles more than r²SCAN's do, so it probably exaggerates differences between layers. The slab's free faces can set its gap. The melt's height is fixed by an assumed volume for each oxide, which the added thickness mostly repeats.", "note": "This is one small glass. Its step scatters from glass to glass by 0.6 to 1.2 V, depending on the layer, so only the mean of many is a prediction. A state's shares are as our DFT code divides it among the atoms, and another division would give other shares.", "caution": "Some of these results are doubtful; see the notes after them.", "zero_of_the_shifts": "The blank only adds HfO₂ to HfO₂, which should shift nothing, yet its vacuum step lies 0.26 ± 0.05 V from that of the stack with no layer, for an unknown cause. So the zero of these shifts is unsure by about that much, and those from the blank were mostly more negative than the measured ones.", "threshold_shift_of_all_cells_V": {"mean": -0.288, "standard_error": 0.068, "cells": 128, "mean_from_the_stack_with_no_layer": -0.024}, "r2SCAN": {"vacuum_step_hafnia_less_silica_eV": -0.356, "slab_gap_eV": 3.879, "highest_filled_state_shares": {"O": 0.87, "Si": 0.0, "Hf": 0.01, "Lu": 0.1, "Pm": 0.01}, "lowest_empty_state_shares": {"O": 0.42, "Si": 0.01, "Hf": 0.56, "Lu": 0.01, "Pm": 0.0}, "threshold_shift_V": -0.933, "largest_force_left_eV_per_angstrom": 0.263, "dopants": {"Lu": {"effective_coordination_number": 5.39, "oxygen_bond_angstrom": 2.218, "share_of_its_oxygens_on_Si": 0.36, "share_of_its_oxygens_on_Hf": 0.68}, "Pm": {"effective_coordination_number": 5.14, "oxygen_bond_angstrom": 2.378, "share_of_its_oxygens_on_Si": 0.3, "share_of_its_oxygens_on_Hf": 0.5}}, "Si_O_Si_bridges": 42, "oxygens_on_one_Si": 11, "O_O_bonds": 0}, "structure_from_the_learned_potentials": {"cell_angstrom": [10.5, 10.5, 29.0], "elements": "O O O Si O Si Si Si Si O O O Si O O Si O O Si O Si O O Si O Si O Si O Si O O O O O Si O O Si O Si O O O O O O Si O O O O O O O Si O Si Si Si Si O Si O O O O O Si O O O O Hf O Hf Hf O O O O O O O O O Hf Hf O O O Hf O Hf O O O O Hf O Hf O O O Hf O Hf Hf O O O O Hf Hf Hf O Hf Hf O Hf O O O Hf Hf Hf O O O Hf O Hf O O O O O O O O Hf O O O Lu O Lu Pm O O O Lu O Lu O Pm O O Lu O O Lu O O", "tags": "10100111100101111100001100001000111111010101001000010001111010110101010022122122122221112121112222212211211121221221111211112212122111212111122211111111111111111111", "positions_angstrom": [[2.249, 5.492, 10.546], [8.64, 5.703, 7.535], [2.428, 9.903, 9.116], [5.654, 4.928, 6.725], [6.681, 10.021, 8.834], [6.279, 1.08, 9.07], [0.323, 6.643, 16.465], [1.286, 6.715, 11.288], [1.535, 4.788, 9.273], [6.353, 4.644, 8.171], [8.553, 8.902, 7.416], [0.56, 7.937, 15.531], [1.719, 0.686, 8.516], [9.357, 6.625, 17.199], [10.244, 6.165, 11.175], [8.478, 1.002, 10.72], [5.304, 1.398, 10.334], [9.768, 1.751, 11.333], [2.967, 1.622, 5.946], [2.766, 3.223, 5.636], [8.082, 9.222, 8.914], [2.188, 3.916, 8.004], [5.937, 8.739, 11.672], [0.787, 2.218, 11.059], [8.873, 7.211, 5.388], [7.969, 4.474, 8.382], [9.904, 9.843, 5.376], [2.728, 4.519, 6.589], [2.614, 3.195, 17.786], [0.227, 0.651, 5.916], [0.451, 7.987, 6.757], [4.494, 1.259, 5.453], [8.833, 4.303, 12.378], [9.016, 10.198, 9.897], [8.453, 4.582, 9.88], [2.633, 8.355, 9.428], [1.406, 1.668, 9.713], [4.315, 7.438, 13.239], [8.563, 2.838, 5.994], [4.83, 1.792, 12.908], [8.208, 5.837, 5.964], [7.654, 1.822, 9.585], [2.876, 1.287, 7.541], [6.424, 3.51, 11.695], [8.455, 3.114, 7.607], [5.592, 3.574, 5.86], [6.118, 9.235, 15.202], [9.53, 8.482, 6.203], [0.432, 0.506, 7.532], [6.58, 5.996, 5.917], [1.726, 0.815, 5.254], [1.291, 7.947, 10.234], [4.114, 5.325, 6.85], [0.811, 6.047, 8.543], [7.326, 1.817, 5.578], [7.338, 7.874, 11.545], [3.47, 9.751, 12.706], [5.924, 1.945, 11.77], [4.367, 8.538, 12.023], [1.43, 6.865, 7.291], [7.176, 4.748, 12.47], [1.761, 5.754, 6.14], [9.56, 4.758, 11.009], [0.406, 3.825, 10.347], [8.563, 4.352, 5.308], [1.637, 7.058, 12.763], [5.712, 1.647, 7.692], [3.815, 8.123, 10.504], [5.797, 2.002, 6.121], [7.831, 7.965, 9.944], [2.737, 7.598, 7.922], [9.898, 2.016, 5.612], [8.218, 2.999, 21.932], [9.691, 9.998, 23.317], [9.763, 8.171, 19.338], [9.693, 2.998, 23.317], [1.854, 8.248, 22.214], [6.929, 8.19, 20.058], [0.487, 4.746, 23.684], [2.967, 6.498, 21.929], [0.856, 5.237, 15.867], [5.688, 6.5, 21.735], [8.546, 1.25, 23.745], [3.295, 4.748, 23.743], [8.216, 6.502, 21.933], [4.368, 1.524, 19.711], [6.228, 2.84, 19.401], [3.038, 1.163, 13.752], [0.486, 8.249, 23.687], [8.027, 4.143, 16.351], [5.687, 9.999, 21.736], [5.768, 0.295, 16.388], [4.66, 4.276, 19.542], [0.574, 6.385, 19.625], [0.441, 2.998, 21.729], [5.735, 1.248, 23.692], [2.969, 2.999, 21.928], [8.547, 8.251, 23.746], [4.441, 2.997, 23.319], [1.939, 2.394, 15.001], [7.104, 1.25, 22.221], [3.294, 1.249, 23.742], [4.226, 1.28, 15.465], [5.847, 2.278, 17.523], [7.106, 4.75, 22.219], [8.634, 9.245, 16.43], [8.262, 5.006, 18.074], [0.508, 9.853, 19.628], [0.438, 9.997, 21.73], [7.029, 4.925, 19.874], [0.439, 6.499, 21.73], [8.548, 4.751, 23.744], [8.062, 8.397, 18.168], [7.102, 8.25, 22.222], [1.856, 4.747, 22.214], [1.466, 1.404, 19.947], [3.109, 8.304, 18.039], [3.103, 3.106, 19.681], [10.06, 4.752, 18.991], [4.438, 9.998, 23.32], [1.768, 8.162, 20.044], [4.704, 4.869, 15.852], [3.96, 6.423, 18.316], [5.543, 6.529, 19.558], [1.855, 1.249, 22.213], [9.692, 6.499, 23.316], [6.673, 9.917, 18.072], [5.736, 4.748, 23.689], [1.896, 4.833, 20.126], [4.439, 6.497, 23.319], [5.69, 2.998, 21.735], [5.405, 10.197, 19.614], [9.493, 0.497, 19.181], [1.469, 9.794, 17.834], [3.294, 8.248, 23.741], [4.43, 8.412, 19.628], [0.486, 1.25, 23.684], [6.87, 1.119, 20.189], [1.407, 6.806, 17.779], [8.248, 2.984, 18.762], [10.117, 2.344, 18.973], [2.966, 9.999, 21.93], [8.215, 10.0, 21.933], [5.734, 8.248, 23.694], [2.56, 1.233, 16.847], [2.04, 10.28, 14.991], [0.044, 10.016, 16.068], [10.266, 2.921, 15.064], [6.986, 1.34, 15.16], [8.228, 8.53, 12.705], [4.101, 10.141, 17.687], [6.196, 3.319, 15.596], [6.869, 6.704, 17.898], [2.942, 5.148, 16.874], [7.359, 0.976, 11.972], [5.625, 6.858, 15.085], [3.453, 7.616, 16.084], [9.716, 0.723, 14.56], [2.446, 8.27, 14.282], [1.7, 2.125, 12.326], [0.207, 1.854, 17.141], [7.901, 10.117, 14.172], [6.699, 4.826, 13.981], [7.08, 6.237, 11.785]]}, "structure_after_r2SCAN": {"cell_angstrom": [10.5, 10.5, 29.0], "elements": "O O O Si O Si Si Si Si O O O Si O O Si O O Si O Si O O Si O Si O Si O Si O O O O O Si O O Si O Si O O O O O O Si O O O O O O O Si O Si Si Si Si O Si O O O O O Si O O O O Hf O Hf Hf O O O O O O O O O Hf Hf O O O Hf O Hf O O O O Hf O Hf O O O Hf O Hf Hf O O O O Hf Hf Hf O Hf Hf O Hf O O O Hf Hf Hf O O O Hf O Hf O O O O O O O O Hf O O O Lu O Lu Pm O O O Lu O Lu O Pm O O Lu O O Lu O O", "tags": "10100111100101111100001100001000111111010101001000010001111010110101010022122122122221112121112222212211211121221221111211112212122111212111122211111111111111111111", "positions_angstrom": [[2.354, 5.424, 10.48], [8.64, 5.703, 7.535], [2.379, 9.877, 9.092], [5.654, 4.928, 6.725], [6.681, 10.021, 8.834], [6.284, 1.075, 9.06], [0.446, 6.256, 15.96], [1.409, 6.596, 11.283], [1.556, 4.784, 9.246], [6.353, 4.644, 8.171], [8.553, 8.902, 7.416], [0.714, 7.662, 15.218], [1.719, 0.686, 8.516], [9.47, 6.148, 16.686], [10.341, 6.158, 11.044], [8.501, 0.983, 10.656], [5.314, 1.402, 10.325], [9.772, 1.768, 11.235], [2.967, 1.622, 5.946], [2.766, 3.223, 5.636], [8.082, 9.222, 8.914], [2.188, 3.916, 8.004], [6.182, 8.688, 11.638], [0.789, 2.228, 11.028], [8.873, 7.211, 5.388], [7.969, 4.474, 8.382], [9.904, 9.843, 5.376], [2.728, 4.519, 6.589], [2.737, 2.669, 17.491], [0.227, 0.651, 5.916], [0.451, 7.987, 6.757], [4.494, 1.259, 5.453], [8.977, 4.267, 12.319], [9.04, 10.16, 9.877], [8.515, 4.554, 9.85], [2.748, 8.36, 9.408], [1.48, 1.66, 9.732], [4.394, 7.301, 12.927], [8.563, 2.838, 5.994], [5.0, 1.924, 12.939], [8.208, 5.837, 5.964], [7.681, 1.795, 9.516], [2.876, 1.287, 7.541], [6.585, 3.457, 11.563], [8.455, 3.114, 7.607], [5.592, 3.574, 5.86], [6.244, 8.709, 14.87], [9.53, 8.482, 6.203], [0.432, 0.506, 7.532], [6.58, 5.996, 5.917], [1.726, 0.815, 5.254], [1.528, 7.913, 10.362], [4.114, 5.325, 6.85], [0.811, 6.047, 8.543], [7.326, 1.817, 5.578], [7.497, 7.729, 11.384], [3.697, 9.729, 12.522], [6.025, 1.93, 11.721], [4.582, 8.506, 11.858], [1.43, 6.865, 7.291], [7.321, 4.677, 12.362], [1.761, 5.754, 6.14], [9.644, 4.759, 10.945], [0.454, 3.812, 10.29], [8.563, 4.352, 5.308], [1.708, 6.733, 12.788], [5.712, 1.647, 7.692], [4.085, 8.212, 10.288], [5.797, 2.002, 6.121], [7.861, 7.863, 9.774], [2.737, 7.598, 7.922], [9.898, 2.016, 5.612], [8.386, 2.408, 21.431], [9.86, 9.407, 22.815], [9.939, 7.589, 18.836], [9.862, 2.407, 22.815], [2.022, 7.657, 21.712], [7.145, 7.593, 19.535], [0.656, 4.155, 23.183], [3.136, 5.907, 21.428], [0.843, 4.856, 15.246], [5.856, 5.909, 21.234], [8.714, 0.658, 23.244], [3.463, 4.157, 23.242], [8.384, 5.91, 21.432], [4.574, 0.993, 19.179], [6.505, 2.31, 18.941], [3.166, 1.141, 13.656], [0.655, 7.658, 23.186], [8.403, 3.472, 15.789], [5.855, 9.407, 21.234], [5.923, -0.233, 16.01], [4.914, 3.816, 19.156], [0.772, 5.792, 19.114], [0.609, 2.406, 21.227], [5.904, 0.657, 23.191], [3.138, 2.407, 21.427], [8.715, 7.659, 23.244], [4.609, 2.406, 22.818], [2.329, 2.469, 14.889], [7.273, 0.658, 21.719], [3.462, 0.658, 23.241], [4.365, 0.842, 15.25], [6.074, 1.953, 17.073], [7.274, 4.158, 21.718], [8.755, 8.795, 15.972], [8.476, 4.41, 17.493], [0.65, 9.257, 19.151], [0.606, 9.406, 21.228], [7.278, 4.366, 19.335], [0.607, 5.908, 21.229], [8.716, 4.16, 23.243], [8.216, 7.799, 17.682], [7.271, 7.659, 21.721], [2.025, 4.156, 21.712], [1.639, 0.792, 19.486], [3.263, 7.681, 17.643], [3.409, 2.617, 19.288], [10.294, 4.191, 18.365], [4.606, 9.407, 22.818], [1.95, 7.555, 19.537], [4.73, 4.33, 15.317], [4.122, 5.801, 17.679], [5.677, 5.887, 18.988], [2.023, 0.658, 21.711], [9.86, 5.908, 22.815], [6.855, 9.368, 17.631], [5.904, 4.157, 23.188], [2.067, 4.27, 19.656], [4.607, 5.906, 22.818], [5.859, 2.406, 21.233], [5.578, 9.597, 19.142], [9.731, -0.08, 18.48], [1.678, 9.26, 17.423], [3.462, 7.657, 23.24], [4.641, 7.753, 19.164], [0.655, 0.658, 23.183], [7.057, 0.537, 19.689], [1.561, 6.218, 17.253], [8.506, 2.425, 18.32], [10.38, 1.819, 18.538], [3.134, 9.408, 21.428], [8.384, 9.408, 21.431], [5.903, 7.657, 23.193], [2.768, 0.661, 16.699], [2.064, 10.222, 14.725], [0.101, 9.764, 15.838], [10.455, 2.577, 14.71], [7.04, 0.831, 14.773], [8.576, 8.276, 12.396], [4.286, 9.585, 17.362], [6.289, 2.843, 15.099], [6.996, 6.108, 17.321], [2.878, 4.328, 16.172], [7.392, 0.916, 11.877], [5.543, 6.459, 14.812], [3.584, 7.366, 15.65], [9.816, 0.417, 14.251], [2.572, 8.178, 14.014], [1.608, 2.166, 12.362], [0.467, 1.439, 16.694], [8.099, 9.654, 13.948], [6.87, 4.726, 13.866], [7.157, 6.124, 11.629]]}, "notes_on_the_results": {"known_limit": "Where our DFT code holds a lanthanide's 4f shell in the core, it uses pslibrary's PAW files with an added f projector. That projector was set by agreement with VASP, so a repeat in VASP isn't wholly independent. "}, "run_times": ["melt and quench of 2 cells with the learned potential PET-MAD, 64 runs (164 atoms): 2,552 to 5,030 s each on 4 vCPUs (AMD EPYC, Intel Xeon).", "r²SCAN relaxation in our DFT code, 128 runs (164 atoms): 147 to 1,136 s each on 16 vCPUs (AMD EPYC, Intel Xeon).", "HSE06 single point in our DFT code, 4 runs (164 atoms): 464 to 1,301 s each on 16 vCPUs (AMD EPYC, Intel Xeon)."]}